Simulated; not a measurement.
{"formula": "Sr5SnS6", "space_group": "C2/m", "property": "relaxed structure and formation energy", "method": {"name": "r²SCAN+rVV10", "program": "dft", "known_error": "On compounds with a large volume per atom in our tests, it missed measured formation enthalpies by 0.06 eV per atom and volumes by 1.7% on average. Its competing phases and elements may have used any of our builds. Put on one zero, their energies agreed within 0.13 meV per atom in nine of ten, but about one magnetic run in fifty ended in another state."}, "notes": ["A learned potential took the relaxation's first steps, and DFT finished it. No distortion of lower symmetry was looked for, except any that an order of spins or orbitals brings, so the crystal may be unstable against one.", "The values with spin–orbit coupling rest on a further run, with no atom moved. All the others leave it out.", "The hull is built from a list of measured and predicted phases of these elements, in the same method. Most of those were relaxed by a learned potential and then loosely by DFT, which in a few left the potential's cell as it was.", "A label such as Sr1 counts that element's sites, in the structure's order.", "The formation energy is relative to fcc Sr (ferromagnetic in r²SCAN+rVV10, unlike the real metal; the moments lower that metal by about 8 meV per Sr atom), grey Sn and orthorhombic S₈.", "Our list of phases has no other structure of this formula, so none was compared.", "The gap in r²SCAN+rVV10 is typically 20 to 30% too narrow, by our tests."], "values": {"formation_energy_eV_per_atom": -2.133, "energy_above_hull_meV_per_atom": 31, "cohesive_energy_eV_per_atom": 4.77, "band_gap_eV": 2.3, "gap_is_direct": false, "least_direct_gap_eV": 2.56, "density_g_per_cm3": 3.86, "volume_Å3_per_atom": 26.86, "magnetic_order": "none", "formation_energy_with_spin_orbit_eV_per_atom": -2.131, "band_gap_with_spin_orbit_eV": 2.3, "least_direct_gap_with_spin_orbit_eV": 2.56, "dimensions_of_bonding": 3, "is_polar": false, "nearest_neighbours_Å": {"Sn–S": 2.98, "Sr–S": 2.98}, "neighbours": {"Sr1": "6 S (4 at 2.99 and 2 at 3.01 Å) [SrS₆ octahedron]", "Sr2": "6 S (2 at 2.98, 2 at 2.99 and 2 at 3.02 Å) [SrS₆ octahedron]", "Sr3": "6 S (2 at 2.99 and 4 at 3.00 Å) [SrS₆ octahedron]", "Sn": "6 S at 2.98 Å [SnS₆ octahedron]", "S1": "1 Sn at 2.98 Å and 5 Sr (2 at 2.98, 2 at 3.00 and 1 at 3.01 Å)", "S2": "1 Sn at 2.98 Å and 5 Sr (3 at 2.99, 1 at 3.00 and 1 at 3.02 Å)"}, "lowest_mixture_of_other_formulas": [{"formula": "SrS", "space_group": "Fm-3m", "share_of_atoms": 0.667, "formation_energy_eV_per_atom": -2.489, "structure_is_from": "the Materials Project"}, {"formula": "SrSnS2", "space_group": "P2_1/c", "share_of_atoms": 0.333, "formation_energy_eV_per_atom": -1.512, "structure_is_by_analogy": true}], "energy_above_that_mixture_meV_per_atom": 31}, "structure": {"cell": {"a": 7.336, "b": 12.705, "c": 7.334, "beta": 109.46}, "sites": [["Sr", "2a", 0, 0, 0], ["Sr", "4g", 0, 0.3346, 0], ["Sr", "4h", 0, 0.1669, 0.5], ["Sn", "2d", 0, 0.5, 0.5], ["S", "4i", 0.2512, 0, 0.7485], ["S", "8j", 0.2488, 0.3342, 0.7492]], "relaxed_in": "r²SCAN+rVV10", "before_relaxation": {"source": "a calculated one from the Alexandria database", "space_group": "C2/m", "cell": {"a": 7.397, "b": 12.812, "c": 7.392, "beta": 109.47}, "sites": [["Sr", "2a", 0, 0, 0], ["Sr", "4g", 0, 0.3349, 0], ["Sr", "4h", 0, 0.1671, 0.5], ["Sn", "2d", 0, 0.5, 0.5], ["S", "4i", 0.2508, 0, 0.7486], ["S", "8j", 0.2491, 0.3341, 0.7494]]}}, "notes_on_the_results": {"notes": ["Through their 6 S, Sr1 and Sr2 each share edges with 10 Sr and 2 Sn, and corners with 4 Sr (Sr–S–Sr 179 to 180°) and 2 Sn. Through its 6 S, Sr3 shares edges with 9 Sr and 3 Sn, and corners with 6 Sr (Sr–S–Sr 179 to 180°). Through its 6 S, Sn shares edges with 12 Sr, and corners with 6 Sr.", "The relaxed crystal is itself among the listed phases, one from Alexandria.", "No moments survive from a start with parallel spins.", "The band gap is indirect, from the zone-boundary point k = (0, 0, 0.5) to the zone-boundary point k = (0, 1, 0). The least direct gap lies at the zone-boundary point k = (0, 1, 0). Here k is in the reciprocal axes of the conventional cell."]}, "run_times": {"relaxation_and_ground_state": ["The learned potential PET-MAD, first guess at the structure, which DFT may not use (12 atoms): 12 s on 4 vCPUs (AMD EPYC).", "r²SCAN+rVV10 single point, 2 runs (12 atoms, 3×3×3 k-mesh): 9 s and 13 s (spin-polarised) on 4 vCPUs (AMD EPYC).", "r²SCAN+rVV10 relaxation, 2 runs (12 atoms): 8 s (3×3×3 k-mesh, 5 steps) and 14 s (5×5×5 k-mesh, 2 steps) on 16 vCPUs (AMD EPYC).", "r²SCAN+rVV10 single point with band energies, 2 runs (12 atoms, 3×3×3 k-mesh): 8 s (bands at 49 k-points) and 12 s (bands at 85 k-points) on 16 vCPUs (AMD EPYC).", "r²SCAN+rVV10 single point with band energies (12 atoms, 3×3×3 k-mesh, bands at 15 k-points): 11 s on 4 vCPUs (AMD EPYC).", "r²SCAN+rVV10+SOC single point with band energies (12 atoms, 3×3×3 k-mesh, bands at 10 k-points): 11 s on 16 vCPUs (AMD EPYC).", "Together these used 17 vCPU-minutes."]}}